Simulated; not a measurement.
{"formula": "Cs2NaPuBr6", "space_group": "Fm-3m", "property": "effective masses", "method": {"name": "r²SCAN+rVV10 without spin–orbit coupling or phonons, as the bare bands' conductivity masses, averaged over each edge's carriers at 300 K", "program": "The DFT code and BoltzTraP2 26.3.1"}, "notes": ["The distance to the next band is the least at one k-point, among the states within 0.1 eV of the edge.", "The masses are averaged over magnetic domains.", "The moments are held in their order, which a real crystal may have lost at 300 K. Another order, even of nearly the same energy, can halve or double a heavy mass.", "Values are capped at 50 mₑ. A heavier mass is only rough, and the interpolation's noise can make it far too light.", "In reality an actinide's 5f bands are much changed by spin–orbit coupling and by correlation, which are left out, so the figures for any edge that is made of them are only a rough guide.", "The remaining notes are on the crystal's structure and ground state.", "A partly filled 5f shell has several states in r²SCAN, and a calculation can end in one that is up to 0.1 eV per atom above the lowest, with another gap and another ranking of the magnetic orders.", "r²SCAN puts the filled 5f levels of plutonium too high and the empty ones too low, so the real gap may be much wider than r²SCAN's, as it was by 1.5 to 2 eV in our tests of three dioxides.", "With spin–orbit coupling a gap in r²SCAN+rVV10 is usually too narrow, so it needn't be nearer the real one than the gap without.", "r²SCAN+rVV10 can choose the wrong magnetic order, or give one to a crystal that really has none."], "caution": "Some of these results are doubtful; see the notes after them.", "values": {"electron_mass_mₑ": 47, "electron_density_of_states_mass_mₑ": 15, "effective_density_of_conduction_states_at_300_K_per_cm3": 1.5e+21, "distance_to_the_next_conduction_band_of_its_spin_eV": 0.0, "hole_mass_mₑ": "over 50", "hole_density_of_states_mass_mₑ": 22, "effective_density_of_valence_states_at_300_K_per_cm3": 2.6e+21, "distance_to_the_next_valence_band_of_its_spin_eV": 0.24}, "structure": {"cell": {"a": 11.345}, "sites": [["Cs", "8c", 0.25, 0.25, 0.25], ["Na", "4a", 0, 0, 0], ["Pu", "4b", 0.5, 0.5, 0.5], ["Br", "24e", 0.2497, 0, 0]], "relaxed_in": "r²SCAN+rVV10", "starting_structure": "a calculated one from the Alexandria database"}, "ground_state": {"method": "r²SCAN+rVV10", "program": "dft", "energy_above_hull_meV_per_atom": 0, "magnetic_order": "antiferromagnetic", "kind_of_order_is_decided_in_this_method": false}, "notes_on_the_results": {"notes": ["Holes: 53000 mₑ in all directions. Their density-of-states mass, with all bands and valleys, is 22.3 mₑ. At the edge's own wavevector, the next band of its spin lies 0.24 eV lower. Among the states within 0.1 eV of the edge, that vertical distance is no smaller.", "The gap of these bands, 1.12 eV, is well under HSE06's, 3.54, so their edges may be other states than the real ones, or have other shapes.", "The magnetic cell is twice as large as the crystal's primitive cell. That folds the bands, so the next band can be the same one, brought from another wavevector.", "The interpolation failed our checks on a uniform k-mesh of 72 points, so these masses are from one of 192, with any finer points near the band edges.", "The remaining notes are on the crystal's structure and ground state.", "The ground state's moments on plutonium are the spins alone, without the orbital moments that spin–orbit coupling brings. The real moments on plutonium, and their order, may be quite different, or they may vanish.", "The magnetic order is undecided, since the states that were compared may fill their orbitals differently.", "Against the structure on which the magnetic orders were first compared, the lowest one's relaxation strains the crystal by up to 1.4%."], "on_the_method": {"known_error": "We have no test on magnets or on bands as narrow as its electrons' and holes', whose masses depend strongly on the functional, and whose real carriers often hop as small polarons."}}, "run_times": {"this_property": ["r²SCAN+rVV10 single point with band energies, 9 runs (20 atoms, 64 k-points, spin-polarised): from 50 s (bands at 1 k-point) to 4.3 min (bands at 320 k-points) on 16 vCPUs, summing to 20 min.", "BoltzTraP2, band interpolation and Boltzmann transport, 2 runs (20 atoms, 12 bands): 3 s (18 irreducible k-points) and 4 s (132 irreducible k-points) on 4 vCPUs.", "Together these used 5.4 vCPU-hours."]}}